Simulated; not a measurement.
{"subject": "Diffusion of H along the Σ19 (331)[1-10] symmetric tilt boundary of Al (fcc)", "series": ["Solutes and the host's own atoms diffusing along the Σ19 (331)[1-10] symmetric tilt boundary of Al (fcc), in which the moving element changes", "Diffusion of H along grain boundaries of Al (fcc), in which the boundary changes", "Diffusion of H along the Σ19 (331)[1-10] symmetric tilt boundary of metals, in which the host changes"], "method": "Plane-wave PAW r²SCAN, at a cutoff of 510 eV, with no spin–orbit coupling, zero-point energy, tunnelling or entropy. The periodic cell has 150 sites and one defect, 9.4 Å from its images. Its size is fixed, as are the atoms at its second boundary, 14.2 Å away. The perfect crystal's cell has 108 sites, and meshes that are about as dense. A learned potential proposed the defect's forms and the hops between them, some of several atoms at once, within about 4.5 Å of the boundary. An optimiser of ours then relaxed on r²SCAN's forces the forms that might be lowest, and the forms and saddles of the lowest routes, aiming at 0.03 eV/Å, on 4 k-points and with a Gaussian smearing of 0.25 eV. Those runs had no spin. Hops in which atoms pass from site to site in a ring round the cell were left out. Each relaxed hop was traced from end to end, in steps that move no atom by more than about 0.7 Å, so a short one may have no points but its ends and its top. No frequencies were calculated. Each energy is a single point on 22 k-points, with a search for lower electronic states, extrapolated from a smearing of 0.15 eV. There the program solves a few k-points and interpolates to the rest, and the search's trials take a coarser mesh. The other methods are such single points on r²SCAN's deciding structures, on 22 k-points, scaled to their own volume of Al: PBEsol (480 eV, lengths × 1.0048) and RPBE (480 eV, lengths × 1.0177). Lengths, charges and moments are r²SCAN's. A route is a chain of hops that carries H on without end, at least partly along the named direction, and its migration barrier is its highest point over that defect's lowest form. Each activation energy counts from the lowest state in its own cell, so where the boundary binds the mover it can have a higher one than the crystal and still carry more. An activation energy adds the cost of forming that defect from the lowest state of H in the same cell, with the host's atoms taken from or given to the perfect crystal. H was made to travel only as an interstitial.", "known_errors": "In random cases without a gap, a second search, twice as hard and on another potential, changed the easiest direction's value by 0.03 eV on average (2% of the mean value), and by over 0.1 eV in 4 of 32, and the other direction's by 0.02 eV on average (1% of the mean value), and by over 0.1 eV in 3 of 32. In tests, mostly of metals' grain boundaries, a new search in a cell of about twice the area changed the easiest direction's value by 0.15 eV on average (8% of the mean value), and by over 0.1 eV in 7 of 12, and the other direction's by 0.13 eV on average (6% of the mean value), and by over 0.1 eV in 3 of 11. One ordered boundary or interface at 0 K isn't a real one, which is more disordered and has many routes.", "lab_check": "This sort missed its lab check, of activation energies in metals. Differences between guests in one metal were off by 0.41 eV, or 148% of their measured size. Differences between metals' self-diffusion were off by 0.50 eV, or 54% of their measured size. Most guests' measurements are of the triple product, which includes segregation, and were compared with the route's top over the guest in the perfect crystal. The median of three of our higher-energy boundaries stood for a polycrystal. Each was taken in its easiest direction, though a real polycrystal needs the harder ones too.", "clean_boundary": {"method": "r²SCAN", "crystal": "fcc", "sigma": 19, "disorientation_deg": 26.53, "energy_J_m2": 0.6, "excess_volume_A": 0.47, "work_of_separation_J_m2": 1.59, "roomiest_hole_radius_A": 2.24, "roomiest_hole_radius_in_the_bulk_A": 2.0, "repeat_in_coincidence_cells": 1, "found_by": "A search of 1,290 trials on interatomic potentials, ranked by the learned PET-MAD, varied the grains' slide, the boundary's number of atoms and its repeat, at the crystal's composition. r²SCAN relaxed the lowest candidates, and this is the lowest of those that ended soundly, or the simplest that ties with it. Another form lies within 3% of its energy."}, "in_the_perfect_crystal": [{"defect": "H on a site", "searched": {"PET-MAD": {"starts": 5, "forms": 1}, "r²SCAN": {"forms": 1}}, "forms": [{"form": "A", "H": {"neighbours_A": {"Al": [1.84, 1.84, 1.84]}, "next_atom_beyond_those_A": 3.19, "Voronoi_volume_A3": 13.8, "from_the_nearest_Al_site_A": 1.54}, "over_the_lowest_form_eV": {"r²SCAN": 0.0}}], "lowest_form_over_the_lowest_state_of_H_here_eV": {"r²SCAN": 0.32, "PBEsol": 0.42, "RPBE": 0.3}}, {"defect": "H as an interstitial", "searched": {"PET-MAD": {"starts": 23, "forms": 2, "paths": 7}, "r²SCAN": {"forms": 2, "paths": 2, "further_tops_looked_at": 1}}, "forms": [{"form": "A", "H": {"neighbours_A": {"Al": [1.84, 1.85, 1.85, 1.85]}, "next_atom_beyond_those_A": 3.3, "Voronoi_volume_A3": 9.8}, "over_the_lowest_form_eV": {"r²SCAN": 0.0}}], "lowest_form_over_the_lowest_state_of_H_here_eV": {"r²SCAN": 0.0, "PBEsol": 0.0, "RPBE": 0.0}, "main_hops": [{"hop": 1, "between_forms": ["A", "A"], "atoms_that_move_A": [["H", 1.99]], "H_at_the_top": {"neighbours_A": {"Al": [1.78, 1.78, 1.78]}, "next_atom_beyond_those_A": 2.59, "Voronoi_volume_A3": 9.3}, "top_over_its_two_ends_eV": {"r²SCAN": [0.21, 0.21]}, "top_over_the_lowest_form_eV": {"r²SCAN": 0.21}}], "lowest_route_in_any_direction": {"hops_in_a_repeat": 2, "repeat_A": 2.83, "highest_hop": 1, "migration_barrier_eV": {"r²SCAN": 0.21, "PBEsol": 0.17, "RPBE": 0.18}}}], "at_the_boundary": [{"defect": "H on a site", "searched": {"PET-MAD": {"starts": 21, "forms": 6}, "r²SCAN": {"forms": 4}}, "forms": [{"form": "A", "H": {"height_A": 0.0, "neighbours_A": {"Al": [1.81, 1.98, 1.99]}, "next_atom_beyond_those_A": 3.41, "Voronoi_volume_A3": 16.8, "from_the_nearest_Al_site_A": 1.74}, "over_the_lowest_form_eV": {"r²SCAN": 0.0}}, {"form": "B", "H": {"height_A": 1.31, "neighbours_A": {"Al": [1.81, 1.85, 1.9]}, "next_atom_beyond_those_A": 2.88, "Voronoi_volume_A3": 13.4, "from_the_nearest_Al_site_A": 1.6}, "over_the_lowest_form_eV": {"r²SCAN": 0.0}}, {"form": "C", "H": {"height_A": 0.24, "neighbours_A": {"Al": [1.77, 1.9, 1.92]}, "next_atom_beyond_those_A": 3.09, "Voronoi_volume_A3": 13.7, "from_the_nearest_Al_site_A": 1.49}, "over_the_lowest_form_eV": {"r²SCAN": 0.01}}], "lowest_form_over_the_lowest_state_of_H_here_eV": {"r²SCAN": 0.5, "PBEsol": 0.53, "RPBE": 0.45}}, {"defect": "H as an interstitial", "searched": {"PET-MAD": {"starts": 67, "forms": 16, "paths": 138}, "r²SCAN": {"forms": 6, "paths": 8, "further_tops_looked_at": 13}}, "forms": [{"form": "A", "H": {"height_A": 0.82, "neighbours_A": {"Al": [1.8, 1.86, 1.87]}, "next_atom_beyond_those_A": 2.76, "Voronoi_volume_A3": 12.2}, "over_the_lowest_form_eV": {"r²SCAN": 0.0}}, {"form": "B", "H": {"height_A": 0.0, "neighbours_A": {"Al": [1.9, 1.91, 2.06, 2.07]}, "next_atom_beyond_those_A": 3.42, "Voronoi_volume_A3": 12.5}, "over_the_lowest_form_eV": {"r²SCAN": 0.02}}, {"form": "C", "H": {"height_A": 0.0, "neighbours_A": {"Al": [1.73, 1.73]}, "next_atom_beyond_those_A": 2.71, "Voronoi_volume_A3": 12.8}, "over_the_lowest_form_eV": {"r²SCAN": 0.02}}, {"form": "D", "H": {"height_A": 0.68, "neighbours_A": {"Al": [1.9, 1.92, 1.92, 2.29]}, "next_atom_beyond_those_A": 2.95, "Voronoi_volume_A3": 12.0}, "over_the_lowest_form_eV": {"r²SCAN": 0.18}}, {"form": "E", "H": {"height_A": 1.29, "neighbours_A": {"Al": [1.85, 1.89, 1.89, 1.92]}, "next_atom_beyond_those_A": 3.12, "Voronoi_volume_A3": 10.3}, "over_the_lowest_form_eV": {"r²SCAN": 0.22}}], "lowest_form_over_the_lowest_state_of_H_here_eV": {"r²SCAN": 0.0, "PBEsol": 0.0, "RPBE": 0.0}, "main_hops": [{"hop": 1, "between_forms": ["C", "A"], "atoms_that_move_A": [["H", 1.59]], "H_at_the_top": {"height_A": 0.39, "neighbours_A": {"Al": [1.78, 1.99, 2.13]}, "next_atom_beyond_those_A": 2.46, "Voronoi_volume_A3": 12.3}, "top_over_its_two_ends_eV": {"r²SCAN": [0.09, 0.11]}, "top_over_the_lowest_form_eV": {"r²SCAN": 0.11}}, {"hop": 2, "between_forms": ["A", "D"], "atoms_that_move_A": [["H", 1.87]], "H_at_the_top": {"height_A": 0.61, "neighbours_A": {"Al": [1.85, 1.9]}, "next_atom_beyond_those_A": 2.21, "Voronoi_volume_A3": 12.3}, "top_over_its_two_ends_eV": {"r²SCAN": [0.2, 0.02]}, "top_over_the_lowest_form_eV": {"r²SCAN": 0.2}}, {"hop": 3, "between_forms": ["D", "E"], "atoms_that_move_A": [["H", 2.98]], "H_at_the_top": {"height_A": 1.42, "neighbours_A": {"Al": [1.83, 1.84, 1.94]}, "next_atom_beyond_those_A": 2.41, "Voronoi_volume_A3": 9.8}, "top_over_its_two_ends_eV": {"r²SCAN": [0.26, 0.22]}, "top_over_the_lowest_form_eV": {"r²SCAN": 0.44}}, {"hop": 4, "between_forms": ["A", "E"], "atoms_that_move_A": [["H", 2.14]], "H_at_the_top": {"height_A": 0.33, "neighbours_A": {"Al": [1.85, 1.88, 1.9, 2.24, 2.28]}, "next_atom_beyond_those_A": 2.87, "Voronoi_volume_A3": 10.1}, "top_over_its_two_ends_eV": {"r²SCAN": [0.48, 0.26]}, "top_over_the_lowest_form_eV": {"r²SCAN": 0.48}}], "lowest_route_along_[1-10]": {"hops_in_a_repeat": 2, "repeat_A": {"[1-10]": 2.82, "[11-6]": 0.0}, "highest_hop": 1, "migration_barrier_eV": {"r²SCAN": 0.11, "PBEsol": 0.07, "RPBE": 0.1}}, "lowest_route_along_[11-6]": {"hops_in_a_repeat": 3, "repeat_A": {"[1-10]": 1.41, "[11-6]": 6.16}, "highest_hop": 4, "migration_barrier_eV": {"r²SCAN": 0.48, "PBEsol": 0.37, "RPBE": 0.39}}}], "result": {"in the perfect crystal": {"carried_in_r²SCAN_by": "H as an interstitial", "activation_energy_eV": {"r²SCAN": 0.21, "PBEsol": 0.17, "RPBE": 0.18}}, "along [1-10]": {"carried_in_r²SCAN_by": "H as an interstitial", "activation_energy_eV": {"r²SCAN": 0.11, "PBEsol": 0.07, "RPBE": 0.1}}, "along [11-6]": {"carried_in_r²SCAN_by": "H as an interstitial", "activation_energy_eV": {"r²SCAN": 0.48, "PBEsol": 0.37, "RPBE": 0.39}}, "segregation_energy_eV_negative_if_bound": {"r²SCAN": -0.39, "PBEsol": -0.31, "RPBE": -0.3}, "easiest_top_over_the_lowest_state_in_the_perfect_crystal_eV": {"r²SCAN": -0.28, "PBEsol": -0.24, "RPBE": -0.2}, "easiest_direction_less_the_perfect_crystal_eV": {"r²SCAN": -0.1, "PBEsol": -0.1, "RPBE": -0.08}, "agreement": "The methods agree on the sign. In r²SCAN, PBEsol and RPBE the activation energy is lower along the boundary. They span 0.02 eV, or 20% of the largest.", "with_the_segregation_energy_counted": {"about": "That difference plus the segregation energy is the change in the activation energy of the flux of H, while it's dilute and in equilibrium with the perfect crystal. A strongly bound one soon fills its sites, and then gains less.", "easiest_direction_less_the_perfect_crystal_eV": {"r²SCAN": -0.49, "PBEsol": -0.41, "RPBE": -0.38}, "agreement": "The methods agree on the sign. In r²SCAN, PBEsol and RPBE that flux has a lower activation energy along the boundary. They span 0.11 eV, or 22% of the largest."}, "log10_rates": {"about": "The common logarithm of (kT/h) exp(−E/kT), per second, with that activation energy as E. The prefactor is assumed, and entropies and correlation are left out, so it may be off by a few powers of ten.", "at_100_C": {"easiest direction": {"r²SCAN": 11.4, "PBEsol": 11.9, "RPBE": 11.5, "spread": 0.5}, "perfect crystal": {"r²SCAN": 10.1, "PBEsol": 10.6, "RPBE": 10.5, "spread": 0.5}}, "at_400_C": {"easiest direction": {"r²SCAN": 12.3, "PBEsol": 12.6, "RPBE": 12.4, "spread": 0.3}, "perfect crystal": {"r²SCAN": 11.6, "PBEsol": 11.9, "RPBE": 11.8, "spread": 0.3}}}}, "structures": {"of": "H as an interstitial, at the boundary, relaxed in r²SCAN", "cell_A": [[7.0616, -6.1562, 0.0], [7.0616, 6.1562, 0.0], [0.0, 0.0, 28.4413]], "boundary_at_z_A": 14.22, "symbols": "Al Al Al Al Al Al Al Al Al Al Al Al Al Al Al Al Al Al Al Al Al Al Al Al Al Al Al Al Al Al Al Al Al Al Al Al Al Al Al Al Al Al Al Al Al Al Al Al Al Al Al Al Al Al Al Al Al Al Al Al Al Al Al Al Al Al Al Al Al Al Al Al Al Al Al Al Al Al Al Al Al Al Al Al Al Al Al Al Al Al Al Al Al Al Al Al Al Al Al Al Al Al Al Al Al Al Al Al Al Al Al Al Al Al Al Al Al Al Al Al Al Al Al Al Al Al Al Al Al Al Al Al Al Al Al Al Al Al Al Al Al Al Al Al Al Al Al Al Al Al H", "lowest_form_A": [[1.41, 4.58, 0.0], [1.41, 0.63, 1.3], [0.0, 2.94, 1.92], [0.0, 2.94, 26.52], [1.41, 0.63, 27.14], [4.24, 4.58, 0.0], [4.24, 0.63, 1.3], [2.82, 2.94, 1.92], [2.82, 2.94, 26.52], [4.24, 0.63, 27.14], [7.06, 4.58, 0.0], [7.06, 0.63, 1.3], [5.65, 2.94, 1.92], [5.65, 2.94, 26.52], [7.06, 0.63, 27.14], [9.89, 4.58, 0.0], [9.89, 0.63, 1.3], [8.47, 2.94, 1.92], [8.47, 2.94, 26.52], [9.89, 0.63, 27.14], [12.71, 4.58, 0.0], [12.71, 0.63, 1.3], [11.3, 2.94, 1.92], [11.3, 2.94, 26.52], [12.71, 0.63, 27.14], [1.41, 5.14, 2.98], [1.41, 1.31, 3.93], [0.0, 3.55, 4.79], [1.42, 5.83, 5.72], [1.42, 1.95, 6.66], [0.01, 4.21, 7.55], [0.01, 0.32, 8.48], [1.42, 2.6, 9.4], [0.02, 4.84, 10.31], [0.02, 1.0, 11.21], [1.43, 3.17, 12.23], [-0.05, 5.56, 12.93], [0.03, 1.6, 14.22], [0.01, 5.56, 15.54], [1.43, 3.24, 16.17], [0.02, 1.03, 17.2], [0.01, 4.87, 18.17], [1.42, 2.62, 19.02], [0.01, 0.34, 19.95], [0.01, 4.22, 20.9], [1.42, 1.96, 21.78], [1.42, 5.84, 22.72], [0.0, 3.56, 23.65], [1.41, 1.31, 24.51], [1.41, 5.14, 25.47], [4.24, 5.14, 2.98], [4.24, 1.31, 3.93], [2.83, 3.55, 4.79], [4.24, 5.83, 5.72], [4.24, 1.94, 6.66], [2.83, 4.21, 7.55], [2.83, 0.32, 8.48], [4.24, 2.61, 9.41], [2.84, 4.84, 10.3], [2.84, 1.0, 11.21], [4.25, 3.23, 12.28], [2.9, 5.56, 12.93], [2.84, 1.6, 14.22], [2.86, 5.57, 15.54], [4.25, 3.24, 16.15], [2.84, 1.03, 17.2], [2.84, 4.87, 18.16], [4.25, 2.62, 19.02], [2.83, 0.34, 19.95], [2.83, 4.22, 20.9], [4.24, 1.96, 21.78], [4.24, 5.84, 22.72], [2.83, 3.56, 23.65], [4.24, 1.31, 24.52], [4.24, 5.14, 25.47], [7.06, 5.14, 2.97], [7.06, 1.31, 3.93], [5.65, 3.55, 4.79], [7.06, 5.82, 5.72], [7.07, 1.94, 6.67], [5.65, 4.2, 7.55], [5.66, 0.33, 8.49], [7.07, 2.6, 9.43], [5.66, 4.85, 10.28], [5.65, 1.03, 11.23], [7.08, 3.22, 12.29], [5.69, 5.55, 12.92], [5.65, 1.62, 14.22], [5.67, 5.55, 15.52], [7.08, 3.23, 16.15], [5.66, 1.04, 17.21], [5.66, 4.86, 18.15], [7.07, 2.62, 19.02], [5.66, 0.34, 19.95], [5.66, 4.22, 20.89], [7.07, 1.96, 21.78], [7.06, 5.84, 22.72], [5.65, 3.56, 23.65], [7.06, 1.32, 24.52], [7.06, 5.14, 25.47], [9.88, 5.14, 2.97], [9.89, 1.31, 3.93], [8.48, 3.55, 4.79], [9.89, 5.82, 5.72], [9.89, 1.94, 6.67], [8.48, 4.2, 7.55], [8.48, 0.32, 8.51], [9.9, 2.6, 9.43], [8.49, 4.84, 10.28], [8.49, 1.0, 11.26], [9.9, 3.22, 12.29], [8.49, 5.54, 12.92], [8.5, 1.58, 14.21], [8.49, 5.54, 15.52], [9.91, 3.23, 16.15], [8.49, 1.04, 17.22], [8.49, 4.86, 18.15], [9.9, 2.62, 19.02], [8.48, 0.34, 19.96], [8.48, 4.22, 20.89], [9.89, 1.96, 21.78], [9.89, 5.84, 22.72], [8.48, 3.56, 23.65], [9.89, 1.32, 24.52], [9.89, 5.14, 25.47], [12.71, 5.14, 2.97], [12.71, 1.31, 3.93], [11.3, 3.55, 4.79], [12.71, 5.83, 5.72], [12.71, 1.94, 6.66], [11.31, 4.21, 7.55], [11.3, 0.33, 8.49], [12.73, 2.61, 9.41], [11.31, 4.85, 10.29], [11.34, 1.03, 11.23], [12.73, 3.23, 12.27], [11.29, 5.55, 12.92], [11.34, 1.62, 14.22], [11.32, 5.55, 15.52], [12.73, 3.24, 16.15], [11.32, 1.04, 17.21], [11.31, 4.86, 18.15], [12.73, 2.62, 19.02], [11.31, 0.34, 19.95], [11.31, 4.22, 20.89], [12.72, 1.96, 21.78], [12.72, 5.84, 22.72], [11.3, 3.56, 23.65], [12.71, 1.32, 24.52], [12.71, 5.14, 25.47], [1.42, 4.53, 13.4]], "top_of_the_easiest_route_A": [[1.41, 4.58, 0.0], [1.41, 0.63, 1.3], [0.0, 2.94, 1.92], [0.0, 2.94, 26.52], [1.41, 0.63, 27.14], [4.24, 4.58, 0.0], [4.24, 0.63, 1.3], [2.82, 2.94, 1.92], [2.82, 2.94, 26.52], [4.24, 0.63, 27.14], [7.06, 4.58, 0.0], [7.06, 0.63, 1.3], [5.65, 2.94, 1.92], [5.65, 2.94, 26.52], [7.06, 0.63, 27.14], [9.89, 4.58, 0.0], [9.89, 0.63, 1.3], [8.47, 2.94, 1.92], [8.47, 2.94, 26.52], [9.89, 0.63, 27.14], [12.71, 4.58, 0.0], [12.71, 0.63, 1.3], [11.3, 2.94, 1.92], [11.3, 2.94, 26.52], [12.71, 0.63, 27.14], [1.41, 5.15, 2.98], [1.41, 1.32, 3.93], [-0.0, 3.56, 4.79], [1.41, 5.84, 5.72], [1.41, 1.96, 6.66], [0.0, 4.23, 7.55], [0.0, 0.35, 8.49], [1.42, 2.63, 9.42], [0.01, 4.87, 10.3], [0.02, 1.04, 11.24], [1.4, 3.26, 12.33], [-0.06, 5.62, 12.89], [0.04, 1.59, 14.23], [0.09, 5.52, 15.5], [1.48, 3.2, 16.18], [0.06, 1.01, 17.2], [0.05, 4.86, 18.15], [1.46, 2.6, 19.02], [0.04, 0.33, 19.95], [0.04, 4.21, 20.89], [1.44, 1.95, 21.78], [1.43, 5.83, 22.72], [0.02, 3.55, 23.65], [1.42, 1.31, 24.51], [1.42, 5.14, 25.47], [4.24, 5.15, 2.98], [4.23, 1.32, 3.93], [2.82, 3.56, 4.79], [4.24, 5.84, 5.72], [4.24, 1.96, 6.66], [2.82, 4.23, 7.55], [2.83, 0.36, 8.49], [4.23, 2.64, 9.42], [2.82, 4.87, 10.31], [2.82, 1.06, 11.24], [4.23, 3.25, 12.32], [2.89, 5.6, 12.93], [2.86, 1.6, 14.23], [2.92, 5.54, 15.53], [4.3, 3.22, 16.16], [2.89, 1.01, 17.2], [2.88, 4.85, 18.16], [4.29, 2.6, 19.02], [2.86, 0.33, 19.95], [2.86, 4.21, 20.89], [4.27, 1.95, 21.78], [4.26, 5.83, 22.72], [2.84, 3.55, 23.65], [4.25, 1.31, 24.51], [4.24, 5.14, 25.47], [7.06, 5.14, 2.98], [7.06, 1.32, 3.93], [5.65, 3.56, 4.79], [7.06, 5.84, 5.72], [7.06, 1.96, 6.66], [5.65, 4.22, 7.55], [5.65, 0.35, 8.48], [7.07, 2.63, 9.42], [5.66, 4.87, 10.29], [5.63, 1.07, 11.21], [7.07, 3.23, 12.3], [5.68, 5.56, 12.92], [5.68, 1.6, 14.23], [5.72, 5.53, 15.52], [7.12, 3.21, 16.15], [5.72, 1.01, 17.2], [5.7, 4.85, 18.16], [7.11, 2.61, 19.02], [5.69, 0.33, 19.95], [5.68, 4.21, 20.89], [7.09, 1.95, 21.78], [7.08, 5.83, 22.72], [5.66, 3.55, 23.65], [7.07, 1.31, 24.51], [7.07, 5.14, 25.47], [9.88, 5.15, 2.97], [9.88, 1.32, 3.93], [8.47, 3.56, 4.79], [9.88, 5.84, 5.72], [9.89, 1.96, 6.67], [8.48, 4.23, 7.55], [8.48, 0.35, 8.5], [9.89, 2.63, 9.42], [8.48, 4.87, 10.29], [8.49, 1.04, 11.24], [9.89, 3.23, 12.3], [8.49, 5.55, 12.92], [8.51, 1.59, 14.22], [8.54, 5.53, 15.52], [9.94, 3.22, 16.15], [8.53, 1.01, 17.2], [8.52, 4.85, 18.15], [9.93, 2.6, 19.01], [8.51, 0.33, 19.95], [8.51, 4.21, 20.89], [9.91, 1.95, 21.78], [9.91, 5.83, 22.72], [8.49, 3.55, 23.65], [9.9, 1.31, 24.51], [9.89, 5.14, 25.47], [12.71, 5.14, 2.97], [12.71, 1.32, 3.93], [11.3, 3.56, 4.79], [12.71, 5.84, 5.72], [12.71, 1.96, 6.66], [11.3, 4.23, 7.55], [11.3, 0.35, 8.49], [12.72, 2.63, 9.41], [11.3, 4.88, 10.28], [11.32, 1.05, 11.23], [12.7, 3.24, 12.26], [11.3, 5.56, 12.91], [11.35, 1.63, 14.23], [11.38, 5.53, 15.51], [12.77, 3.22, 16.16], [11.36, 1.02, 17.2], [11.35, 4.85, 18.15], [12.76, 2.61, 19.02], [11.34, 0.33, 19.95], [11.33, 4.21, 20.89], [12.74, 1.95, 21.78], [12.73, 5.83, 22.72], [11.31, 3.55, 23.65], [12.72, 1.31, 24.51], [12.72, 5.14, 25.47], [0.91, 4.47, 13.83]]}, "run_times": ["search for forms and paths on the learned potential PET-MAD, 18 runs (108 to 151 atoms): 2 to 329 s each on 8 vCPUs (AMD EPYC, Intel Xeon).", "search for forms and paths on the learned potential PET-MAD (151 atoms): 3,041 s on 16 vCPUs (AMD EPYC).", "force constants on the learned potential PET-MAD, from which DFT's optimiser starts, 9 runs (150 to 151 atoms): 61 to 154 s each on 8 vCPUs (AMD EPYC, Intel Xeon).", "r²SCAN relaxations of forms, paths and saddles in the DFT code, 15 runs (150 to 151 atoms): 8 to 57 s each on one H100.", "r²SCAN single point, with a search for lower electronic states, in the DFT code, 13 runs (150 to 151 atoms): 19 to 28 s each on one H100.", "PBEsol stresses of the perfect crystal, for its lattice, in the DFT code (1 atoms): 4 s on 16 vCPUs (AMD EPYC).", "PBEsol single point, with a search for lower electronic states, in the DFT code, 8 runs (150 to 151 atoms): 16 to 23 s each on one H100.", "RPBE stresses of the perfect crystal, for its lattice, in the DFT code (1 atoms): 4 s on 16 vCPUs (AMD EPYC).", "RPBE single point, with a search for lower electronic states, in the DFT code, 8 runs (150 to 151 atoms): 16 to 23 s each on one H100.", "r²SCAN relaxations of forms, paths and saddles in the DFT code, 4 runs (108 to 109 atoms): 53 to 282 s each on 8 vCPUs (AMD EPYC).", "r²SCAN single point, with a search for lower electronic states, in the DFT code (108 atoms): 115 s on 16 vCPUs (AMD EPYC).", "PBEsol single point, with a search for lower electronic states, in the DFT code (108 atoms): 13 s on one H200.", "RPBE single point, with a search for lower electronic states, in the DFT code (108 atoms): 16 s on one H200.", "r²SCAN single point, with a search for lower electronic states, in the DFT code, 3 runs (108 to 109 atoms): 123 to 138 s each on 8 vCPUs (AMD EPYC).", "PBEsol single point, with a search for lower electronic states, in the DFT code, 3 runs (108 to 109 atoms): 55 to 62 s each on 8 vCPUs (AMD EPYC).", "RPBE single point, with a search for lower electronic states, in the DFT code, 3 runs (108 to 109 atoms): 65 to 79 s each on 8 vCPUs (AMD EPYC)."]}